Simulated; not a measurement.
{"fragment": "O", "formula": "O", "face": "δ-Ni₂Si(100)", "about": "Part of a network of reactions for the thermal atomic layer deposition of Ni2Si on itself. The slab was cut from the crystal at rev-vdW-DF2's lattice (a = 5.016, b = 3.715, c = 7.040 Å), and is 6.9 Å thick, with its lowest 44% of atoms held and Ni outermost. In rev-vdW-DF2 it had the lowest surface energy, by only 1 to 3%, of 57 endings of 9 low-index faces that aren't polar, each in its smallest cell, at chemical potentials midway between those of the film's equilibria with its two neighbouring solids. In rev-vdW-DF2's tests of this slab with Cl, CO and an adatom, a finer k-mesh than the energies' moved an energy of adsorption by up to 0.007 eV (0.5%), a wider cell (where the site was the same) by 0.009 eV (0.7%), and more held layers by 0.07 eV (5.0%), where the percentages are of those energies' mean size. The film is taken to be this form of the crystal, though it may grow in another, or be amorphous.", "method": "Plane-wave PAW DFT. rev-vdW-DF2 made the structures and vibrations, from starts that learned potentials proposed, and r²SCAN+rVV10, optB88-vdW and RPBE are single points on those structures. optB88-vdW is close kin to rev-vdW-DF2, so their agreement shows little, and RPBE has no dispersion, so it binds large fragments too weakly. A star marks what is adsorbed. Each fragment is alone in its cell on a clean face, where a film that grows is crowded and rough. Energies are electronic, with no zero-point energy unless they say so. The slab is Ni48Si24, with its lowest 32 atoms held, in a cell of 1.05 nm² by 20 Å, with a dipole correction. Its k-mesh is 2×2 shifted for structures and 3×3 for energies, which are extrapolated from a Gaussian smearing of 0.2 eV. Each energy had a search for lower electronic states. rev-vdW-DF2's also tested for a magnet, and the other methods have spin only where it found one. Free molecules and solids were relaxed in rev-vdW-DF2 too, in cells and meshes of their own, and each method has one cutoff for them and the slab. Atoms count as bonded within 1.22 times the sum of their covalent radii plus 0.1 Å, and hollows of different stacking aren't told apart. Wavenumbers are with the slab held still, so by the reduced mass the stretch of a bond to one of its atoms is too low, by up to about half where that atom is much the lighter.", "search": "The learned potential PET-MAD relaxed 32 starts, which were made by docking it at random sites. Another learned potential relaxed 48 more starts. DFT relaxed 3 of the proposed structures.", "known_errors": ["Against 9 binding energies of H, O and small molecules on Ru, Rh and Ir, derived from measurements, the mean absolute error was 0.33 eV (29% of the mean size) in rev-vdW-DF2, 0.49 (43%) in r²SCAN+rVV10, 0.33 (29%) in optB88-vdW and 0.29 (25%) in RPBE. In rev-vdW-DF2, all of them were too strong. RPBE's error is mostly that of NH₃ and two alkanes, which it binds too weakly or not at all. In rev-vdW-DF2, 7 differences between them of over 0.2 eV (0.61 on average) were 25% off, and 100% had the right sign. So rev-vdW-DF2 missed our pass mark (0.2 eV and 25%, with differences under 50% off and 85% right in sign). Trends between faces are barely tested. No measured case had a halogen, a precursor or a large ligand, or was on Mo or a compound.", "A random 75 early fragments were searched again, about three times as hard and from another seed. In rev-vdW-DF2 that found a state over 0.1 eV lower (3% of a mean formation energy) in 6 of them, by at most 0.8 eV. The larger ones among them had had about 50 to 65 starts on PET-MAD, where later ones have 112."], "formation_energy_eV": {"reaction": "H2O(g) → O* + H2(g)", "rev-vdW-DF2": -0.27, "r²SCAN+rVV10": -0.35, "optB88-vdW": -0.35, "RPBE": 0.05, "range": "0.40 eV, 157% of their mean size (0.08 eV without RPBE)", "signs": "differ, but only by RPBE's"}, "in_rev-vdW-DF2": {"bonded": "O to 1 Ni and 1 Si", "bonds_to_the_slab_Å": {"O1–Si(s)": [1.63], "O1–Ni(s)": [1.86]}, "bader_charge_e": -1.3, "work_function_eV": {"clean": 4.95, "with_it": 5.19}, "d_band_centre_of_the_bonded_atoms_when_clean_eV": -1.33, "largest_move_of_a_slab_atom_Å": 0.17, "wavenumbers_cm-1": "146 432 684", "poses_and_their_eV_above_it_on_the_structures_mesh": [["O to 1 Ni and 1 Si", 0.0], ["O to 2 Ni and 1 Si", 0.09], ["O to 1 Ni and 1 Si", 0.15]], "structure_Å": "O1 0.00 0.00 0.86; Si(s) -0.53 -0.56 -0.58; Ni(s) 1.16 1.22 0.08"}, "run_times": ["a search for a fragment's poses with the learned potential PET-MAD (73 atoms): 83 s on 16 vCPUs (AMD EPYC).", "relaxations with a learned potential, and not DFT (73 atoms): 2 s on one shared H100.", "rev-vdW-DF2 relaxation of a slab, 4 runs (72 to 73 atoms): 23 to 55 s each on 16 vCPUs (AMD EPYC, Intel Xeon).", "rev-vdW-DF2 single point on a slab, with a search for lower electronic states, 4 runs (72 to 73 atoms): 23 to 330 s each on 16 vCPUs (AMD EPYC).", "r²SCAN+rVV10 single point on a slab, with a search for lower electronic states, 2 runs (72 to 73 atoms): 119 to 174 s each on 16 vCPUs (AMD EPYC).", "optB88-vdW single point on a slab, with a search for lower electronic states, 2 runs (72 to 73 atoms): 31 to 43 s each on 16 vCPUs (AMD EPYC).", "RPBE single point on a slab, with a search for lower electronic states, 2 runs (72 to 73 atoms): 31 to 50 s each on 16 vCPUs (AMD EPYC).", "rev-vdW-DF2 force constants of an adsorbate by finite differences in the DFT code (73 atoms): 123 s on 16 vCPUs (AMD EPYC)."]}